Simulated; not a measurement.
{"formula": "LaGa", "space_group": "Cmcm", "property": "electron–phonon coupling and superconductivity", "method": {"name": "An attempt at harmonic phonons and their coupling to the electrons by linear response in r²SCAN, without spin–orbit coupling, and then at the isotropic Eliashberg equations, with an assumed μ* of 0.13, the conventional value (arXiv:cond-mat/9604124), which we take at the phonons' root mean square energy", "program": "dft", "known_error": "In our tests on 39 superconductors it gave 0.3 to 5.5 times the measured transition temperature, and typically 1.3 times, on 20 its λ was typically 1.5 times the value inferred from experiment, and a few metals that hardly superconduct, or don't, got transitions of up to 12 K."}, "notes": ["The DFT code relaxed the crystal again in r²SCAN, where its volume is the same. Linear response gave its harmonic phonons and their coupling to the electrons, on a mesh that stands for a supercell 11 Å wide. The electrons' smearing of 0.4 eV, with which the phonons were calculated, can hide a weak charge-density wave. For the sums over the Fermi surface, the phonons and their coupling were interpolated onto a much denser mesh.", "Spin fluctuations are left out, and if they are strong here they would lower the transition, or remove it."], "caution": "Some of these results are doubtful; see the notes after them.", "values": {"electron_phonon_coupling_lambda": null, "superconducting_temperature_K": null}, "structure": {"cell": {"a": 4.599, "b": 11.481, "c": 4.249}, "sites": [["La", "4c", 0, 0.1389, 0.25], ["Ga", "4c", 0, 0.4328, 0.25]], "relaxed_in": "r²SCAN", "starting_structure": "a calculated one from the Materials Project"}, "ground_state": {"method": "r²SCAN", "program": "dft", "energy_above_hull_meV_per_atom": 0, "magnetic_order": "ferromagnetic", "kind_of_order_is_decided_in_this_method": false}, "notes_on_the_results": {"notes": ["No value is given. The ground state has moments, which a run in PBEsol didn't keep, and this calculation is of the crystal without them.", "The run's numbers follow all the same. They may be far off.", "Coupling: λ = 0.71, with 0.77 states per eV per atom at r²SCAN's Fermi level. The phonons that couple have a logarithmic mean of 7.2 meV and a root mean square of 9.9 meV, so λ⟨ω²⟩ = 69 meV². That product goes inversely as the mass of the atoms that move, so it weighs light atoms most, and compares the strength of scattering only between crystals of like masses. The highest phonon is 23.3 meV.", "Phonons under 8.6 meV give half of λ. By wavevector, the 20% of the zone that couples most strongly gives half. The three lowest of the 12 branches give 54%. By the atoms that move, La gives 0.48 and Ga gives 0.24.", "Transition: the isotropic Eliashberg equations give 2.1 K with an assumed repulsion of μ* = 0.13 at the phonons' root mean square energy, 2.9 K with 0.10 and 1.5 K with 0.16. McMillan's formula gives 2.3 K, and Allen and Dynes's 2.4 K.", "The anisotropic equations, which let the gap vary over the Fermi surface as it can in a clean crystal, and follow the density of states away from the Fermi level, give 2.2 K. At a quarter of that temperature, the middle 90% of the states at the Fermi level have gaps of 0.26 to 0.39 meV, a spread of 40% of their mean.", "The coupling makes the electrons 1 + λ = 1.71 times as heavy, and with that their heat capacity over the temperature is γ = 6.23 mJ/(mol K²) per formula unit. The bands alone give a plasma energy of E = 2.2 eV and a Fermi speed of v = 0.25 × 10⁶ m/s, in the mean over directions. Without defects, the London penetration depth is then ħc√(1 + λ)/E = 120 nm. Mitrović's fit gives a superconducting gap of Δ = 0.327 meV for the isotropic transition, and so a coherence length of ħv/(πΔ(1 + λ)) = 95 nm.", "With an eighth of the points on the mesh for the Fermi surface, λ comes out 2% higher, and the transition within 0.1 K. The full mesh's density of states is within 3% of the converged one. The phonons' own mesh wasn't refined. The phonons were calculated directly at none of the wavevectors that would double the primitive cell, so an instability there could be missed.", "The remaining notes are on the crystal's structure and ground state.", "Learned potentials relaxed some other structures of this formula and put them higher, and DFT didn't calculate them, so one may still be lower.", "DFT often gives a metal weak moments that the real one lacks, so this one's may not be real."]}, "run_times": {"this_property": ["r²SCAN single point (4 atoms, 72 k-points): 5 s on 4 vCPUs (AMD EPYC).", "r²SCAN relaxation (4 atoms, 320 k-points, 3 steps): 11 s on 4 vCPUs (AMD EPYC).", "r²SCAN relaxation (4 atoms, 1,760 k-points, 2 steps): 6 s on 16 vCPUs (AMD EPYC).", "r²SCAN DFPT electron–phonon coupling with its ground state, Boltzmann resistivity and Eliashberg equations (4 atoms, 405 k-points, 15-point q-mesh, 7,680-point fine k- and q-mesh): 24 min on 60 vCPUs (Intel Xeon).", "Together these used 24 vCPU-hours."]}}